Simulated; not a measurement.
{"subject": "Segregation of Zn to the coincidence interface of Mo(110) with two sheets of graphene", "series": ["Guests at the coincidence interface of Mo(110) with two sheets of graphene, in which the guest changes", "Zn at the interfaces of Mo (bcc), in which the other material or the faces that meet changes"], "method": "Plane-wave PAW r²SCAN+rVV10, at a cutoff of 450 eV, with no spin–orbit coupling, zero-point energy or entropy. The periodic cell has 184 sites and one guest for every 1.12 nm² of the interface, 10.4 Å from its images. Its size is fixed, and its second interface, whose atoms are held, is 13.3 Å away across the Mo. The learned potential PET-MAD proposed forms at the interface from 47 starts. r²SCAN+rVV10 relaxed 7 of those forms, mostly the likeliest to be lowest. The perfect crystal, in a cell of 128 sites, was searched likewise. The starts had the guest both on sites and in holes, and an atom that it replaces goes to the perfect crystal. A guest beside a vacancy wasn't tried, and a large one may lie lower there. Nor was it tried on the sites of the C or inside that, where it may lie lower. Relaxations ran to 0.015 eV/Å, looser than the program's default, on 4 k-points with a Gaussian smearing of 0.25 eV. Each energy is a single point on 28 k-points, at a smearing of 0.15 eV, with a search for lower electronic states, extrapolated to no smearing. In those the program solves a few k-points and interpolates to the rest, which isn't its default, and the search's trials take a coarser mesh. The other cells' meshes are about as dense. The other methods are such single points on r²SCAN+rVV10's lowest structures, scaled to their own volume of Mo: rev-vdW-DF2 (390 eV, lengths × 1.0015) and RPBE+D4 (390 eV, lengths × 0.9959). Neighbours are an element's atoms up to 1.25 times as far as its nearest. A segregation energy is a form's energy less that of the guest's lowest form in the perfect crystal, so a negative one means that the interface binds it. Whether the guest would dissolve or precipitate isn't tested.", "known_errors": "In our tests on 6 cases at interfaces, twice the area moved the lowest segregation energy by 0.04 eV on average (8% of the mean size, and at most 0.11 eV), and the change in the work of separation by 0.07 eV on average (8% of the mean size, and at most 0.18 eV). Harder searches on other potentials found a form over 0.05 eV lower, in the bulk or at the interface, in none of 20 random cases, and on the faces in 4 of 20. None of those tests had a compound wire or SiO2. ", "lab_check": "Too few measurements could be compared to pass or fail our segregation energies at interfaces. Against the only one, a loosely measured enthalpy at Al's interface with Al₂O₃, r²SCAN bound the guest too weakly, by 57% of the measured size.", "clean_interface": {"method": "r²SCAN+rVV10", "surface_cells_of_wire_and_partner": [16, 22], "angle_between_their_shortest_lattice_vectors_deg": 6.2, "wire_strain_percent": 0, "partner_principal_strains_percent": [-0.1, -2.6], "wire_thickness_A": 13.3, "partner_thickness_A": 5.9, "wire_atoms_in_a_full_layer": 16, "wire_atoms_added_at_the_interface": 0, "wires_outer_layers": [{"atoms": 16, "spacing_from_the_partners_first_layer_A": 2.43}], "pairs_across_the_interface": {"Mo-C": {"shortest_A": 2.25, "within_2.76_A": {"pairs_per_nm2": 33.1, "mean_A": 2.51}}}, "work_of_separation_J_m2": 0.99, "work_of_parting_one_layer_within_the_wire_J_m2": 6.68, "found_by": "learned potentials' searches over translations and the number of the wire's atoms, with the lowest forms relaxed in r²SCAN+rVV10. The orientation and termination were chosen, and the interface was kept sharp."}, "doubts": ["Some of these results are doubtful; see the notes after them."], "in_the_perfect_crystal": [{"form": "in place of Mo", "r²SCAN+rVV10": {"site_without_the_guest": {"neighbours": "14 Mo at a mean 2.90 Å", "Voronoi_volume_A3": 15.5}, "guest_to_neighbours_A": {"Mo": [2.75, 2.75, 2.75, 2.75, 2.75, 2.75, 2.75, 2.75, 3.1, 3.1, 3.1, 3.1, 3.1, 3.1]}, "guest_Voronoi_volume_A3": 15.7, "largest_move_of_the_host_A": 0.04, "guest_Bader_charge_e": -0.15}}], "at_the_interface": [{"form": "in place of Mo, 1.2 Å from the plane", "such_places_per_nm2": 0.89, "r²SCAN+rVV10": {"site_without_the_guest": {"neighbours": "10 Mo at a mean 2.86 Å and 9 C at a mean 3.31 Å", "Voronoi_volume_A3": 16.4}, "guest_to_neighbours_A": {"Mo": [2.66, 2.68, 2.75, 2.76, 2.76, 2.79, 2.98, 3.01, 3.08, 3.11], "C": [3.16, 3.18, 3.23, 3.32, 3.38, 3.5, 3.62, 3.64, 3.74, 3.88]}, "guest_Voronoi_volume_A3": 17.0, "largest_move_of_the_host_A": 0.13, "guest_Bader_charge_e": -0.15, "segregation_energy_eV": -1.02}}, {"form": "in place of Mo, 1.2 Å from the plane (the roomiest site)", "such_places_per_nm2": 0.89, "r²SCAN+rVV10": {"site_without_the_guest": {"neighbours": "10 Mo at a mean 2.86 Å and 10 C at a mean 3.43 Å", "Voronoi_volume_A3": 16.6}, "guest_to_neighbours_A": {"Mo": [2.67, 2.67, 2.75, 2.76, 2.76, 2.79, 2.99, 3.0, 3.08, 3.12], "C": [3.2, 3.22, 3.24, 3.28, 3.43, 3.45, 3.69, 3.7, 3.75, 3.76]}, "guest_Voronoi_volume_A3": 17.1, "largest_move_of_the_host_A": 0.1, "guest_Bader_charge_e": -0.15, "segregation_energy_eV": -1.0}}, {"form": "in place of Mo, 1.2 Å from the plane", "such_places_per_nm2": 0.89, "r²SCAN+rVV10": {"site_without_the_guest": {"neighbours": "5 C at a mean 2.86 Å and 10 Mo at a mean 2.89 Å", "Voronoi_volume_A3": 15.6}, "guest_to_neighbours_A": {"Mo": [2.65, 2.66, 2.75, 2.75, 2.77, 2.78, 2.97, 3.01, 3.07, 3.12], "C": [3.04, 3.15, 3.16, 3.29, 3.44, 3.45, 3.52, 3.63, 3.68]}, "guest_Voronoi_volume_A3": 16.7, "largest_move_of_the_host_A": 0.34, "guest_Bader_charge_e": -0.15, "segregation_energy_eV": -0.88}}, {"form": "in place of Mo, 1.1 Å from the plane", "such_places_per_nm2": 0.89, "r²SCAN+rVV10": {"site_without_the_guest": {"neighbours": "4 C at a mean 2.70 Å and 10 Mo at a mean 2.89 Å", "Voronoi_volume_A3": 15.1}, "guest_to_neighbours_A": {"Mo": [2.64, 2.65, 2.72, 2.74, 2.77, 2.77, 2.99, 2.99, 3.09, 3.09], "C": [3.0, 3.04, 3.21, 3.28, 3.4, 3.49, 3.59, 3.64, 3.75]}, "guest_Voronoi_volume_A3": 16.5, "largest_move_of_the_host_A": 0.42, "guest_Bader_charge_e": -0.15, "segregation_energy_eV": -0.81}}, {"form": "in place of Mo, 1.2 Å from the plane", "such_places_per_nm2": 0.89, "r²SCAN+rVV10": {"site_without_the_guest": {"neighbours": "4 C at a mean 2.77 Å and 10 Mo at a mean 2.88 Å", "Voronoi_volume_A3": 15.4}, "guest_to_neighbours_A": {"Mo": [2.65, 2.65, 2.7, 2.73, 2.77, 2.77, 2.94, 3.01, 3.08, 3.24], "C": [3.08, 3.13, 3.23, 3.35, 3.39, 3.44, 3.47, 3.73, 3.75]}, "guest_Voronoi_volume_A3": 16.8, "largest_move_of_the_host_A": 0.66, "guest_Bader_charge_e": -0.16, "segregation_energy_eV": -0.74}}, {"form": "in place of Mo, 1.2 Å from the plane", "such_places_per_nm2": 0.89, "r²SCAN+rVV10": {"site_without_the_guest": {"neighbours": "4 C at a mean 2.68 Å and 10 Mo at a mean 2.89 Å", "Voronoi_volume_A3": 15.1}, "guest_to_neighbours_A": {"Mo": [2.64, 2.65, 2.75, 2.76, 2.77, 2.79, 2.95, 3.02, 3.06, 3.1], "C": [2.94, 3.08, 3.1, 3.33, 3.35, 3.41, 3.55, 3.56, 3.67]}, "guest_Voronoi_volume_A3": 16.5, "largest_move_of_the_host_A": 0.38, "guest_Bader_charge_e": -0.14, "segregation_energy_eV": -0.72}}, {"form": "in place of Mo, 1.3 Å from the plane (the tightest site)", "such_places_per_nm2": 0.89, "r²SCAN+rVV10": {"site_without_the_guest": {"neighbours": "3 C at a mean 2.43 Å and 10 Mo at a mean 2.87 Å", "Voronoi_volume_A3": 14.2}, "guest_to_neighbours_A": {"Mo": [2.57, 2.6, 2.72, 2.72, 2.75, 2.75, 2.93, 2.95, 3.11, 3.13], "C": [2.58, 2.6, 3.01, 3.02, 3.06, 3.09]}, "guest_Voronoi_volume_A3": 14.7, "largest_move_of_the_host_A": 0.42, "guest_Bader_charge_e": -0.05, "segregation_energy_eV": -0.19}}], "lowest_form": {"segregation_energy_eV": {"r²SCAN+rVV10": -1.02, "rev-vdW-DF2": -0.97, "RPBE+D4": -0.89}, "agreement": "The methods agree on the sign. In r²SCAN+rVV10, rev-vdW-DF2 and RPBE+D4 the interface binds the guest. They span 0.13 eV, or 13% of the largest."}, "cohesion": {"method": "The cell is parted between its two materials by 13 Å of vacuum, with a dipole correction, and relaxed. The change in the work of separation is the guest's energy on the faces less that in its lowest form at the interface (Rice and Wang's measure), so a positive one strengthens it and a negative one embrittles it. This is ideal brittle parting, with no plasticity, and it matters only as far as the guest gathers there. r²SCAN+rVV10 relaxed 7 of the potential's forms on the faces. The two materials stay joined at the cell's second interface.", "lab_check": "This sort missed its lab check, of the sign of a guest's effect on adhesion. With the guest in the lowest form that counted on either face, r²SCAN (in some cases r²SCAN+rVV10) had the right sign in 12 of 13 cases where it lowers a measured adhesion, and in 6 of 11 where it raises one (3 of 11 before we found values on oxides' faces unsound, and stopped counting them). With the guest kept on the wire's face those were 9 of 13 and 9 of 11. Most of the measurements are loose, and a bare face can be far more reactive than a real one.", "doubts": ["Some of these results are doubtful; see the notes after them."], "with_the_guest_on_the_face_of_the_wire": {"form": "in place of Mo, 0.1 Å beyond the outermost plane of the face of Mo", "r²SCAN+rVV10": {"site_without_the_guest": {"neighbours": "10 Mo at a mean 2.86 Å"}, "guest_to_neighbours_A": {"Mo": [2.79, 2.79, 2.79, 2.79, 2.8, 2.8, 3.09, 3.09, 3.15, 3.15]}, "largest_move_of_the_host_A": 0.15, "guest_Bader_charge_e": -0.22, "change_in_work_function_eV": 0.0, "segregation_energy_eV": -1.17}, "change_in_work_of_separation_eV_per_guest": {"r²SCAN+rVV10": -0.15, "rev-vdW-DF2": -0.18, "RPBE+D4": -0.32}, "at_this_coverage": {"r²SCAN+rVV10": {"J_m2": -0.02, "percent_of_the_clean_work": -2.2}}, "agreement": "The methods agree on the sign. In r²SCAN+rVV10, rev-vdW-DF2 and RPBE+D4 it lowers the work of separation of the interface. They span 0.17 eV, or 53% of the largest."}, "with_the_guest_on_the_face_of_the_other_material": {"form": "added, 2.8 Å beyond the outermost plane of the face of C", "r²SCAN+rVV10": {"guest_to_neighbours_A": {"C": [3.39, 3.42, 3.52, 3.6, 3.63, 3.69, 3.92, 3.96, 4.19]}, "largest_move_of_the_host_A": 0.41, "guest_Bader_charge_e": 0.03, "change_in_work_function_eV": 0.12, "segregation_energy_eV": 1.0}, "change_in_work_of_separation_eV_per_guest": {"r²SCAN+rVV10": 2.02, "rev-vdW-DF2": 1.44, "RPBE+D4": 1.31}, "at_this_coverage": {"r²SCAN+rVV10": {"J_m2": 0.29, "percent_of_the_clean_work": 29.2}}, "agreement": "The methods agree on the sign. In r²SCAN+rVV10, rev-vdW-DF2 and RPBE+D4 it raises the work of this parting, which isn't the easiest. They span 0.71 eV, or 35% of the largest."}, "notes_on_the_results": {"doubts": ["The host's moves on the faces count from a stored cell, which moves by up to 0.4 Å with no guest.", "In RPBE+D4, on the faces, the program questioned a state or an energy (dispersion_reference_change)."]}}, "structure": {"about": "The lowest form at the interface, relaxed in r²SCAN+rVV10, in Å, from the guest outwards. The interface is normal to z.", "cell": [[1.815, 10.267, 0.0], [-9.982, 5.133, 0.0], [1.536, -0.864, 19.158]], "atoms": "Zn 0.00 0.00 0.00; Mo 0.90 1.32 -2.13; Mo -0.94 -1.29 -2.14; Mo 2.75 0.00 0.10; Mo 0.91 -2.60 0.02; Mo -2.76 0.01 0.08; Mo -0.93 2.63 0.13; Mo 1.76 -1.27 -2.05; Mo -1.80 1.27 -2.06; Mo 1.77 2.51 0.12; Mo -1.80 -2.54 0.08; C -0.78 0.90 2.92; C -1.17 -0.42 2.92; C 0.60 1.20 2.93; C 1.57 0.20 2.92; C -0.21 -1.43 3.06; C 1.18 -1.13 3.09; C -1.72 1.89 2.56; C -2.51 -0.72 2.53; C 0.99 2.50 2.60; C 2.90 0.49 2.53; C -0.59 -2.75 2.81; C 2.15 -2.13 2.94; C -3.11 1.60 2.38; C -1.33 3.21 2.43; C -3.50 0.26 2.38; C -2.91 -2.05 2.33; C 0.04 3.52 2.43; Mo -0.01 0.00 -4.32; C -1.93 -3.04 2.43; Mo 3.60 1.28 -2.10; Mo 0.00 -3.84 -2.08; Mo -0.02 3.85 -2.07; Mo 3.58 -2.54 0.10; Mo -3.64 -1.26 -2.12; C 2.35 2.84 2.46; C 3.31 1.82 2.35; Mo -3.65 2.57 0.05; C 3.89 -0.51 2.41; C 0.38 -3.75 2.85; C 3.50 -1.84 2.60; C 1.75 -3.47 2.93; Mo 2.71 -0.01 -4.33; Mo 0.90 -2.57 -4.32; Mo -0.93 2.57 -4.33; Mo -2.75 0.01 -4.33; Mo 4.51 -1.29 -2.10; Mo 2.71 3.87 -2.06; Mo 2.71 -3.86 -2.09; Mo -2.72 -3.85 -2.11; Mo -2.74 3.85 -2.13; Mo -4.56 1.29 -2.11; Mo 4.53 2.54 0.03; Mo -4.55 -2.52 0.00; Mo 0.87 5.14 0.10; C -2.30 4.23 2.23; Mo 1.79 2.56 -4.31; Mo -1.83 -2.56 -4.32; C -4.10 2.60 2.31; C -4.31 -2.37 2.22; C -4.91 -0.03 2.30; C 0.45 4.87 2.39; Mo 5.44 -0.01 0.02; C -2.33 -4.39 2.24; Mo 1.76 -5.19 0.11; Mo -1.85 5.21 0.02; C 4.69 2.14 2.29; C -0.01 -5.07 2.56; C 5.28 -0.19 2.27; C -3.70 3.94 2.19; C 4.48 -2.83 2.43; C 2.71 -4.46 2.67; C -5.31 -1.37 2.19; C -0.17 -0.05 6.00; C 0.22 1.28 6.00; Mo 3.60 -2.56 -4.31; C 5.68 1.14 2.17; Mo -3.64 2.56 -4.31; C -1.56 -0.37 5.99; C 0.82 -1.06 6.11; C -0.75 2.29 5.80; C -1.90 5.56 2.25; C 4.08 -4.17 2.46; C -2.52 0.65 5.84; C -1.96 -1.71 5.85; C -2.11 1.98 5.77; C 1.62 1.57 6.07; C 0.42 -2.39 6.04; C 2.22 -0.76 6.10; C 2.62 0.57 6.00; C -0.97 -2.70 5.98; C 0.95 -6.09 2.51; C -3.30 -2.01 5.48; C 2.31 -5.78 2.50; Mo 0.89 1.28 -6.53; Mo -0.93 -1.28 -6.53; Mo 4.51 2.57 -4.32; C -0.35 3.61 5.70; Mo 0.89 5.13 -4.31; Mo -4.55 -2.56 -4.33; Mo 4.50 -5.10 0.05; Mo 1.80 -1.29 -6.55; C -3.87 0.31 5.72; Mo -1.84 1.29 -6.54; Mo 1.79 -5.13 -4.32; C 2.02 2.91 5.98; Mo -1.83 5.14 -4.33; Mo -5.47 0.00 -4.33; C -4.27 -1.00 5.46; C 3.21 -1.77 5.99; C -3.07 3.00 5.66; C 1.42 -3.39 6.12; C 1.03 3.90 5.90; C 4.01 0.88 5.88; C -1.37 -4.04 5.81; C -1.31 4.61 5.42; C -3.69 -3.33 5.27; C 2.81 -3.10 6.04; C -2.68 4.31 5.38; C -2.90 6.56 2.12; C 3.42 3.20 5.91; C 4.40 2.22 5.73; Mo -0.01 3.84 -6.54; Mo -0.03 -3.85 -6.53; Mo 3.61 1.28 -6.55; Mo -3.65 -1.28 -6.55; C 4.99 -0.11 5.76; C 4.59 -1.45 5.95; Mo 3.61 -6.41 -2.13; Mo -3.65 6.42 -2.15; C 1.02 -4.73 6.02; C -0.38 -5.02 5.93; C -4.43 2.67 5.82; C 3.28 -6.79 2.27; Mo 2.71 3.85 -6.55; Mo 2.71 -3.85 -6.55; Mo 4.52 -1.29 -6.56; Mo -2.75 -3.86 -6.55; Mo -2.75 3.85 -6.55; C 3.78 -4.11 5.85; Mo -4.57 1.29 -6.55; C -0.91 5.94 5.44; Mo -4.56 5.13 -4.33; Mo -0.28 0.38 8.26; C 5.76 2.51 5.40; C -3.65 5.32 5.40; C 2.01 -5.73 5.93; Mo 0.61 -2.19 8.28; C 3.39 -5.43 5.75; Mo 2.42 0.43 8.27; C 5.15 -3.80 5.81; Mo -3.01 0.40 8.17; Mo -0.02 0.00 -8.72; Mo -2.13 -2.13 8.20; Mo -1.22 2.96 8.18; Mo 1.51 2.99 8.25; C -3.26 6.64 5.23; Mo 3.30 -2.12 8.26; Mo 0.89 -2.57 -8.73; Mo -0.93 2.56 -8.74; Mo 2.73 0.00 -8.77; Mo -2.77 -0.01 -8.76; Mo 1.81 2.57 -8.77; Mo -1.86 -2.58 -8.76; C 4.34 -6.43 5.45; Mo -3.94 2.99 8.16; Mo -1.24 -4.70 8.22; Mo 1.51 -4.74 8.26; Mo 5.15 0.39 8.17; Mo 4.26 2.96 8.20; Mo -4.84 -2.15 8.25; Mo 3.61 -2.58 -8.80; Mo 3.61 -6.42 -6.55; Mo -3.65 2.57 -8.81; Mo -3.66 6.42 -6.55; Mo -2.11 5.56 8.25; Mo 0.88 5.12 -8.77; Mo 4.52 2.58 -8.79; Mo -4.57 -2.59 -8.78; Mo 1.79 -5.13 -8.77; Mo -1.83 5.12 -8.77; Mo 4.23 -4.70 8.18; Mo -5.48 0.00 -8.80; Mo -4.55 5.13 -8.80"}, "notes_on_the_results": {"doubts": ["In RPBE+D4, at the interface, the program questioned a state or an energy (dispersion_reference_change)."]}, "run_times": ["r²SCAN+rVV10 stresses of the perfect crystal, for its lattice, in the DFT code (1 atoms): 11 s on 16 vCPUs (AMD EPYC).", "relaxations with the learned potential PET-MAD, which propose the guest's sites, 3 runs (128 to 184 atoms): 53 to 233 s each on 16 vCPUs (AMD EPYC, Intel Xeon).", "r²SCAN+rVV10 relaxation, 14 runs (128 to 184 atoms): 210 to 2,735 s each on 8 vCPUs (AMD EPYC, Intel Xeon).", "r²SCAN+rVV10 single point, with a search for lower electronic states, in the DFT code (128 atoms): 28 s on one H200.", "r²SCAN+rVV10 single point, with a search for lower electronic states, in the DFT code, 8 runs (128 to 184 atoms): 368 to 3,142 s each on 16 vCPUs (AMD EPYC, Intel Xeon, Intel Xeon 6975P-C).", "rev-vdW-DF2 stresses of the perfect crystal, for its lattice, in the DFT code (1 atoms): 12 s on 16 vCPUs (AMD EPYC).", "rev-vdW-DF2 single point, with a search for lower electronic states, in the DFT code, 3 runs (128 to 184 atoms): 168 to 480 s each on 16 vCPUs (AMD EPYC, Intel Xeon, Intel Xeon 6975P-C).", "RPBE+D4 stresses of the perfect crystal, for its lattice, in the DFT code (1 atoms): 9 s on 16 vCPUs (AMD EPYC).", "RPBE+D4 single point, with a search for lower electronic states, in the DFT code, 3 runs (128 to 184 atoms): 310 to 520 s each on 16 vCPUs (AMD EPYC, Intel Xeon).", "r²SCAN+rVV10 single point, with a search for lower electronic states, in the DFT code, 4 runs (184 to 185 atoms): 36 to 61 s each on one H100.", "rev-vdW-DF2 single point, with a search for lower electronic states, in the DFT code, 4 runs (184 to 185 atoms): 29 to 31 s each on one H100.", "RPBE+D4 single point, with a search for lower electronic states, in the DFT code, 4 runs (184 to 185 atoms): 27 to 34 s each on one H100.", "r²SCAN+rVV10 relaxation, 6 runs (184 to 185 atoms): 18 to 54 s each on one H100.", "r²SCAN+rVV10 relaxation, 3 runs (184 to 185 atoms): 562 to 1,398 s each on 16 vCPUs (AMD EPYC, Intel Xeon)."]}